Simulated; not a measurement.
{"formula": "Sr2ScHfO6", "space_group": "C2/m", "property": "magnetic moments under pressure", "method": {"name": "r²SCAN, from cells of slightly less and more volume with the shape and atoms relaxed, at 0 K", "program": "dft", "known_error": "In our tests of r²SCAN on three strongly magnetic metals, the net moment's fall with pressure was within 12% of the measured one in two of them, but three times too small in YFe₂, and in 29 crystals whose d ln m/d ln V was 1 or more, another meta-GGA found no magnetic order in half, and typically differed by a factor of two in the rest."}, "notes": ["The values leave out spin–orbit coupling.", "The remaining notes are on the crystal's structure and ground state.", "r²SCAN can give a metal moments that are too large, or that the real one lacks, and can choose the wrong order."], "caution": "Some of these results are doubtful; see the notes after them.", "structure": {"cell": {"a": 10.007, "b": 5.782, "c": 5.815, "beta": 125.44}, "sites": [["Sr", "4i", 0.2502, 0, 0.7581], ["Sc", "2a", 0, 0, 0], ["Hf", "2d", 0, 0.5, 0.5], ["O", "4i", 0.2514, 0, 0.3249], ["O", "8j", 0.0397, 0.2509, 0.7882]], "relaxed_in": "r²SCAN", "starting_structure": "a calculated one from the Alexandria database"}, "values": {"log_moment_slope_with_log_volume": 0.38, "hydrostatic_bulk_modulus_GPa": 140}, "ground_state": {"method": "r²SCAN", "program": "dft", "energy_above_hull_meV_per_atom": 84, "magnetic_order": "ferromagnetic"}, "notes_on_the_results": {"notes": ["With 2% less and more volume (steps of 0.02 in ln V), and the shape and atoms relaxed, in the same magnetic order, the pressure changes by +2.91 and −2.70 GPa, which is a bulk modulus of 140 GPa. Each 1% of volume changes a by 0.33%, b by 0.40% and c by 0.23%, and the angles too.", "The integral of the spin density's size, which is 0.12 μB per atom, changes by −0.76% when squeezed and by +0.77% when stretched, so d ln m/d ln V is 0.38. The net moment doesn't change.", "Its elastic constants didn't settle whether the structure is mechanically stable, and these results are for it with its symmetry kept.", "The remaining notes are on the crystal's structure and ground state.", "The crystal's carriers and moments are those of holes in its anions' p bands. A functional without exact exchange spreads such holes too far, and so can a hybrid on the same symmetric structure. A real crystal would probably trap them, on single anions or in bonds between two, and not be a magnetic metal."]}, "run_times": {"this_property": ["r²SCAN relaxation in a fixed cell, 9 runs (10 atoms, 9×9×9 k-mesh, spin-polarised): from 23 s (3 steps) to 74 s (4 steps) on 16 vCPUs, summing to 7.0 min."]}}